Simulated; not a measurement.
{"formula": "Ta2Cr2CoNi", "space_group": "Amm2", "property": "magnetic ground state among collinear orders", "method": {"name": "r²SCAN", "program": "dft", "known_error": "On metals of V to Ni other than oxides and halides in our tests, it told rightly whether a magnet has a net moment or is an antiferromagnet in 82 of 96, made strong magnets' net moments 14% too large on average, and gave moments to 13 of 22 that have no magnetic order. Its competing phases and elements may have used any of our builds. Put on one zero, their energies agreed within 0.13 meV per atom in nine of ten, but about one magnetic run in fifty ended in another state."}, "notes": ["The moments are spins alone, and a site's is that within a sphere whose radius is about 0.4 of its atom's shortest bond.", "A label such as Ta1 counts that element's sites, in the structure's order.", "The values with spin–orbit coupling rest on a further run, with no atom moved and the spins started along c. All the others leave it out.", "Moments that are too large can reverse the polarisation's sign, as they do in iron.", "r²SCAN puts the magnetic metals Cr, Fe and Co too low in energy beside many of their compounds, so one that has been made can seem unstable, most of all where that element is among its competing phases.", "In our tests r²SCAN made most magnetic metals' net moments too large, a few by over half. A weak moment can be several times too large, and even a large one may not be real."], "caution": "Some of these results are doubtful; see the notes after them.", "structure": {"cell": {"a": 8.058, "b": 4.768, "c": 8.247}, "sites": [["Ta", "4c", 0.1874, 0, 0], ["Ta", "4c", 0.3184, 0, 0.3329], ["Cr", "2a", 0, 0, 0.494], ["Cr", "2b", 0.5, 0, 0.827], ["Cr", "4d", 0, 0.2449, 0.2515], ["Co", "4e", 0.5, 0.2443, 0.0756], ["Ni", "4c", 0.2511, 0, 0.664]], "relaxed_in": "r²SCAN", "starting_structure": "a calculated one, made by putting other elements into a structure from the Materials Project or the Crystallography Open Database and relaxing it with the learned potential PET-OMat"}, "values": {"magnetic_order": "ferrimagnetic", "kind_of_order_is_decided_in_this_method": false, "net_moment_μB_per_formula_unit": 1.94, "magnetisation_T": 0.29, "site_moments_μB": {"Ta1": -0.05, "Ta2": -0.11, "Cr1": 0.92, "Cr2": 1.7, "Cr3": -0.49, "Co": 1.28, "Ni": 0.15}, "spin_polarisation_at_fermi_level_percent": -18, "with_spin_orbit": {"sizes_of_spin_moments_μB": {"Cr": {"from": 0.49, "to": 1.7}, "Co": 1.28, "Ni": 0.15}, "net_spin_moment_μB_per_formula_unit": 1.95}, "without_it_on_the_same_k_points": {"sizes_of_spin_moments_μB": {"Cr": {"from": 0.5, "to": 1.7}, "Co": 1.28, "Ni": 0.15}, "net_spin_moment_μB_per_formula_unit": 1.95}, "list_of_orders": [{"order": "parallel spins on Cr1, Cr2 and Co with Cr3 opposed", "energy_meV_per_magnetic_atom": 0}, {"order": "another order (1.7 μB on only 1/4 of the Cr)", "energy_meV_per_magnetic_atom": 2.5}, {"order": "spins opposed in none of the Co–Cr2 pairs at 2.36 Å, none at 2.41 Å and half of the Co–Cr1 pairs at 4.26 Å (0.2 to 1.7 μB on only half of the Cr)", "energy_meV_per_magnetic_atom": 2.5}, {"order": "spins opposed in all of the Cr1–Cr3 pairs at 2.32 Å, all of the Co–Cr2 pairs at 2.36 Å, all at 2.41 Å, none of the Cr2–Cr3 pairs at 4.25 Å and none of the Co–Cr1 pairs at 4.26 Å", "energy_meV_per_magnetic_atom": 41}]}, "ground_state": {"method": "r²SCAN", "program": "dft", "energy_above_hull_meV_per_atom": 105}, "notes_on_the_results": {"notes": ["By their coarse meshes of k-points, the list's energies can be several meV off.", "The polarisation is averaged over about 0.1 eV, and is negative since it favours the minority spin.", "The magnetic order is undecided, since the lowest states are too close to rank with confidence. One of them has opposed spins and no net moment, and the values are for another.", "This is the lowest state found from 34 collinear starts. The list's distances and energies, per magnetic atom, are from rougher runs with fewer k-points, on the structure relaxed from parallel spins. With the two compared states relaxed and with the full k-points, the best other state whose large spins aren't parallel (spins opposed in all of the Cr1–Cr3 pairs at 2.32 Å, none of Co–Cr2 at 2.36 Å, none at 2.41 Å, half of Cr2–Cr3 at 4.25 Å and half of Co–Cr1 at 4.26 Å) lies 1.8 meV per magnetic atom higher. The list leaves out further states, from +41 up. The atoms that count as magnetic here are half of the Cr and all of the Co."]}}